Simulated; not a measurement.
{"formula": "La6MgSi2", "space_group": "Immm", "property": "plasma frequency and Fermi velocity", "method": {"name": "r²SCAN", "program": "The DFT code and BoltzTraP2 26.3.1", "known_error": "In our tests on 28 metals, its plasma frequencies missed the measured ones by 13% in the median and were mostly too high, most of all in the magnets Fe and FeSn, at 1.7 and 2.6 times the measured."}, "notes": ["BoltzTraP2 interpolated the bands from 1166 irreducible k-points. The sums over the Fermi surface are at 300 K, without spin–orbit coupling. The plasma frequency is Drude's, unscreened. All electrons are taken to have one mean free path λ, which isn't calculated. Correlations that make electrons heavier are left out.", "These are the figures of the magnetic order that is given, and can change much with that order."], "caution": "The crystal's structure or ground state is in some doubt; see the notes after the results.", "values": {"plasma_frequency_eV": 1.51, "rms_fermi_velocity_1e5_m_per_s": 1.9, "resistivity_times_mean_free_path_1e-16_ohm_m2": 45.7, "lowest_plasma_frequency_eV": 1.32, "highest_plasma_frequency_eV": 1.78, "resistivity_times_mean_free_path_along_best_axis_1e-16_ohm_m2": 36.5, "resistivity_times_mean_free_path_along_worst_axis_1e-16_ohm_m2": 56.0, "spin_polarisation_of_current_percent": 8}, "structure": {"cell": {"a": 10.29, "b": 10.495, "c": 10.701}, "sites": [["La", "8l", 0, 0.2029, 0.2555], ["La", "8m", 0.3058, 0, 0.3313], ["La", "8n", 0.2758, 0.1736, 0], ["Mg", "2a", 0, 0, 0], ["Mg", "2c", 0.5, 0.5, 0], ["Si", "4g", 0, 0.3325, 0], ["Si", "4j", 0.5, 0, 0.1122]], "relaxed_in": "r²SCAN", "starting_structure": "a calculated one from the Alexandria database"}, "ground_state": {"method": "r²SCAN", "program": "dft", "energy_above_hull_meV_per_atom": 27, "magnetic_order": "ferromagnetic"}, "notes_on_the_results": {"notes": ["The plasma frequency is 1.78 eV along b, 1.40 along c and 1.32 along a, with a root mean square of 1.51.", "The resistivity times λ is 36.5 × 10⁻¹⁶ Ω m² along b, 48.9 along c and 56.0 along a, with a harmonic mean of 45.7.", "The mean plasma frequency is 1.11 eV for the majority spin and 1.02 eV for the minority spin, which add in squares. In these sums the two spins have 0.34 and 0.44 states per eV and atom, with root-mean-square velocities of 2.12 and 1.71 × 10⁵ m/s. With one relaxation time, the current's spin polarisation is 8%, in favour of the majority spin.", "The remaining notes are on the crystal's structure and ground state.", "DFT often gives a metal weak moments that the real one lacks, so this one's may not be real."]}, "run_times": {"this_property": ["r²SCAN single point with band energies, 10 runs (18 atoms, 192 k-points, spin-polarised): from 1.7 min (bands at 27 k-points) to 4.9 min (bands at 320 k-points) on 16 vCPUs (AMD EPYC), summing to 39 min.", "BoltzTraP2, band interpolation and Boltzmann transport, 5 runs (18 atoms): from 4 s (26 bands, 74 irreducible k-points) to 15 s (26 bands, 1,166 irreducible k-points) on 4 vCPUs (Intel Xeon), summing to 40 s.", "Together these used 10 vCPU-hours."]}}